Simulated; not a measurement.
{"formula": "Ti3V", "space_group": "Fm-3m", "property": "orbital make-up of the electronic states", "method": {"name": "r²SCAN, with Löwdin's projections of the states", "program": "our DFT code", "known_error": "In our tests on 61 crystals, our DFT code and VASP agreed within 0.05 eV on a centre and 1 point on a share nine times in ten, but another choice of orbitals often changes a share by 10 to 60% of itself, and typically moves a centre by 0.1 eV, or by 0.3 for an early metal's d and 0.7 for a metal's p."}, "notes": ["Our DFT code projects the states on free atoms' orbitals, made orthogonal by Löwdin's method, and our own script averages over energy, so counts and shares are approximate.", "A shell's centre is the mean energy of the middle 80% of its filled states, over all its element's atoms, and its marks are the means around their 10% and 90% points. Its count includes its share of the bonds, so a formally empty shell has one too.", "Energies are from the Fermi level, and states are counted down to −17 eV. A shell may have gaps between its marks, so its centre is a mean and needn't be a level. Weight in a distant band can pull a mark far out, and the centre too.", "Densities of states are of both spins, and are converged to about 5%, except beside narrow peaks and in dips. Those at the Fermi level are averaged over about 0.1 eV, so beside a steep edge they take in its tail.", "The rest of the states lies in shells that aren't named, such as most elements' outer s, or in no orbital, as between the atoms. Most metals' empty p shells aren't projected on, so their neighbours' counts and shares take in part of that weight.", "The remaining notes are on the crystal's structure and ground state.", "r²SCAN can give a metal moments that are too large, or that the real one lacks, and can choose the wrong order."], "structure": {"cell": {"a": 6.462}, "sites": [["Ti", "4a", 0, 0, 0], ["Ti", "8c", 0.25, 0.25, 0.25], ["V", "4b", 0.5, 0.5, 0.5]], "relaxed_in": "r²SCAN", "starting_structure": "a calculated one from the Alexandria database"}, "values": {"filled_shells": {"Ti 3d": {"electrons_per_atom": 3.0, "centre_eV": -1.06, "lower_mark_eV": -2.3, "upper_mark_eV": -0.2}, "V 3d": {"electrons_per_atom": 3.9, "centre_eV": -1.23, "lower_mark_eV": -2.2, "upper_mark_eV": -0.5}}, "states_at_the_fermi_level_per_eV_per_atom": 0.9, "mean_states_per_eV_per_atom_in_ranges_from_the_fermi_level": {"−1.5 to 0 eV": 1.58, "−0.3 to 0 eV": 1.35, "0 to 0.3 eV": 0.6, "0 to 1.5 eV": 1.02}, "shares_at_the_fermi_level_percent": {"Ti 3d": 63, "V 3d": 10, "the rest": 26}, "states_at_the_fermi_level_per_eV_per_atom_of_its_element": {"Ti 3d": 0.76, "V 3d": 0.37}}, "ground_state": {"method": "r²SCAN", "program": "our DFT code", "energy_above_hull_meV_per_atom": 0, "magnetic_order": "ferrimagnetic"}, "notes_on_the_results": {"notes": ["Within 1.5 eV of the Fermi level the density of states, per eV and atom and averaged over about 0.1 eV, is highest (2.23) at −0.65 eV. It stays above half of that from −1.33 to −0.03 eV. Within 1.5 eV of the Fermi level it is lowest (0.53) at +0.25 eV."]}, "run_times": {"this_property": ["Our DFT code, r²SCAN single point with density of states (4 atoms, 10×10×10 k-mesh, 18×18×18 k-mesh for the density of states, spin-polarised): 34 s on 4 vCPUs (Intel Xeon)."]}}